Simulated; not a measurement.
{"formula": "Co3TeO6", "space_group": "R3", "property": "orbital make-up of the electronic states", "method": {"name": "r²SCAN+U (U = 2.3 eV on Co), with Löwdin's projections of the states", "program": "our DFT code", "known_error": "In our tests on eleven compounds of Cr to Ni, VASP's U, which acts on other orbitals than our DFT code's, gave the d states 1 to 9 points more of the valence edge, in one made the lowest empty state another band's, and moved the d states' centre up by up to 0.4 eV and the anion's p down by up to 0.6 in the five where those were compared, while another choice of orbitals often changes a share by 10 to 60% of itself."}, "notes": ["Our DFT code projects the states on free atoms' orbitals, made orthogonal by Löwdin's method, and our own script averages over energy, so counts and shares are approximate.", "A shell's centre is the mean energy of the middle 80% of its filled states, over all its element's atoms, and its marks are the means around their 10% and 90% points. Its count includes its share of the bonds, so a formally empty shell has one too.", "What a shell has below the lowest energy that is counted, as in the 2s bands of N, O and F, is left out, so its count can be short.", "Energies are from the valence-band top, and states are counted down to −12 eV, or −17 for Te 5s. A shell may have gaps between its marks, so its centre is a mean and needn't be a level. Weight in a distant band can pull a mark far out, and the centre too.", "The U lowers the filled states of the shell that it acts on and raises the empty ones, so these figures depend on its size.", "The shares of the highest filled and the lowest empty state are means over any states that are degenerate with them. Those within 0.3 eV can differ, since a flatter band nearby can outweigh that state.", "These states are calculated without spin–orbit coupling, which would split Te 5p.", "The remaining notes are on the crystal's structure and ground state.", "In our tests on oxides, the gap in r²SCAN with a U missed measured ones by 0.5 eV on average, and was about as often too wide as too narrow.", "r²SCAN+U can choose the wrong magnetic order, or give one to a crystal that really has none."], "caution": "Some of these results are doubtful; see the notes after them.", "values": {"filled_shells": {"Co 3d": {"electrons_per_atom": 7.2, "centre_eV": -2.65, "lower_mark_eV": -5.3, "upper_mark_eV": -0.4}, "Te 5s": {"electrons_per_atom": 0.7, "centre_eV": -10.44, "lower_mark_eV": -10.7, "upper_mark_eV": -7.0}, "Te 5p": {"electrons_per_atom": 1.2, "centre_eV": -6.4, "lower_mark_eV": -7.1, "upper_mark_eV": -3.3}, "O 2p": {"electrons_per_atom": 5.1, "centre_eV": -3.57, "lower_mark_eV": -6.7, "upper_mark_eV": -1.0}}, "shares_within_0.3_eV_of_the_valence_band_top_percent": {"Co 3d": 61, "O 2p": 37, "the rest": 2}, "shares_within_0.3_eV_of_the_conduction_band_bottom_percent": {"O 2p": 27, "Te 5s": 21, "Co 3d": 7, "Te 5p": 1, "the rest": 44}, "shares_of_the_highest_filled_state_percent": {"Co 3d": 57, "O 2p": 41, "the rest": 1}, "shares_of_the_lowest_empty_state_percent": {"O 2p": 23, "Te 5s": 21, "Co 3d": 4, "Te 5p": 1, "the rest": 51}}, "structure": {"cell": {"a": 5.208, "c": 13.8}, "sites": [["Co", "3a", 0, 0, 0], ["Co", "3a", 0, 0, 0.2141], ["Co", "3a", 0, 0, 0.4925], ["Te", "3a", 0, 0, 0.7029], ["O", "9b", 0.033, 0.3347, 0.7736], ["O", "9b", 0.0468, 0.6756, 0.2802]], "relaxed_in": "r²SCAN+U (U = 2.3 eV on Co)", "starting_structure": "a calculated one from the Open Quantum Materials Database"}, "ground_state": {"method": "r²SCAN+U", "program": "our DFT code", "energy_above_hull_meV_per_atom": 7, "magnetic_order": "antiferromagnetic", "kind_of_order_is_decided_in_this_method": false}, "notes_on_the_results": {"notes": ["The rest of the states lies in shells that aren't named, such as most elements' outer s, or in no orbital, as between the atoms. At the conduction-band bottom it is so large that the named shells are a poor description. Most metals' empty p shells aren't projected on, so their neighbours' counts and shares take in part of that weight.", "The remaining notes are on the crystal's structure and ground state.", "The crystal lies 7 meV per atom above another structure of this formula, a measured one (COD 2015468) in space group C2/c.", "The magnetic order is undecided, since the lowest states are too close to rank with confidence.", "The gap depends on the order: in r²SCAN+U and on the same k-points, another state, with a net moment of 3.0 μB per formula unit, has a gap that is 0.21 eV narrower.", "The electrons with a U may settle in several states, and this is the lowest that a search found in this cell."]}, "run_times": {"this_property": ["Our DFT code, r²SCAN+U single point with density of states (20 atoms, 6×6×6 k-mesh, 13×13×13 k-mesh for the density of states, spin-polarised): 2.3 min on 16 vCPUs (AMD EPYC)."]}}